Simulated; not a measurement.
{"formula": "K8At5Br3", "space_group": "R-3m", "property": "point defect", "of": {"defect": "Br on At's site", "site": ["At", "3b", 0, 0, 0.5]}, "method": {"name": "r²SCAN+rVV10 supercell at one k-point, searched from several starting structures in PBEsol, corrected for its size, and set against HSE06's band edges", "program": "VASP 6.6.1, with our DFT code for the band edges and the permittivity, and pydefect 0.10.1 for the correction", "known_error": "This sort of defect wasn't checked systematically, but donors' levels deeper than 0.1 eV were 0.4 eV from measured ones on average, and anion vacancies' 0.6 eV; formation energies were 0.5 eV off for Schottky and Frenkel pairs, nearly all in halides, and a like calculation of neutral oxygen vacancies was 0.8 eV off."}, "notes": ["An electron that might trap itself beside it wasn't sought. Only the nearest neighbours are listed, so longer bonds may be left out. HSE06 often makes so wide a gap too narrow, by a few tenths of an eV or, in the widest, by over 2 eV, so levels may lie further from one edge or both than is given, and one just inside the true gap may be missed. The edges' error also passes into the formation energies of charged states, and of those with a shallow or localised carrier.", "The remaining notes are on the crystal's structure and ground state.", "Nearly all the compounds of At from which the hull is built are copies of like elements' compounds, so a missing competing phase is likelier than usual.", "Spin–orbit coupling, left out unless a result names it, is strong in At. In our r²SCAN tests it raised four astatides' formation energies by 0.2 eV per At atom, lowered KAtF₄'s by as much, and narrowed the astatides' gaps by up to 0.9 eV.", "The gap in r²SCAN+rVV10 is typically 20 to 30% too narrow, by our tests.", "With spin–orbit coupling a gap in r²SCAN+rVV10 is usually too narrow, so it needn't be nearer the real one than the gap without."], "caution": "Some of these results are doubtful; see the notes after them.", "values": {"host_band_gap_eV": 4.01, "stable_charges": [0], "transition_levels": [], "formation_energy_with_fermi_level_at_valence_band_top_eV": {"0": -0.09}, "formation_energy_with_fermi_level_in_mid_gap_eV": -0.09, "growth_for_these_energies": {"favours_the_defect": "most", "chemical_potentials_from_elements_at_0_K_eV": {"Br": -1.08, "At": -0.1}, "in_equilibrium_with": ["the phases into which the crystal would decompose, in its place", "solid KBr from the Materials Project", "solid KAt (structure by analogy)"]}}, "structure": {"cell": {"a": 9.811, "c": 24.129}, "sites": [["K", "6c", 0, 0, 0.2579], ["K", "18h", 0.1609, 0.8391, 0.5891], ["At", "3a", 0, 0, 0], ["At", "3b", 0, 0, 0.5], ["At", "9d", 0.5, 0, 0.5], ["Br", "9e", 0.5, 0, 0]], "relaxed_in": "r²SCAN+rVV10", "starting_structure": "a guess, made by putting other elements into another crystal's structure, with its cell estimated from like compounds, by learned potentials and a fit to DFT's volumes"}, "ground_state": {"method": "r²SCAN+rVV10", "program": "our DFT code", "energy_above_hull_meV_per_atom": 15, "magnetic_order": "none"}, "notes_on_the_results": {"notes": ["Charges from +2 to −2 were calculated, in a supercell of 48 atoms whose images lie 9.8 Å apart. There, at one mean-value k-point, away from Γ, VASP relaxed 16 defect structures with PBEsol, and then, with r²SCAN+rVV10, the best at each charge that the defect held. A relaxation stops, often at its first step in the second functional, once it is predicted to gain under 4 meV more in the first or 8 meV in the second, and that gain is counted. One that runs out of steps may have up to 50 meV left. The size correction (after Kumagai and Oba) uses a static permittivity of 5.1. Of three sites it is on the one that is lowest at a charge of 0, by 0.02 and 0.19 eV in PBEsol. Its other charges were started only there, and on another site its levels may differ.", "Aligned by the mean electrostatic potential, HSE06's valence-band top lies 0.32 eV below r²SCAN+rVV10's, and its conduction-band bottom 0.11 eV above r²SCAN+rVV10's, whose gap is 3.59 eV with the supercell's settings. These values leave out spin–orbit coupling, which narrows the ground state's gap by 0.81 eV. Unless it is said below, a deep level stays put while those edges move, so its depth changes by that edge's shift.", "At a charge of 0, it has 6 K at 3.32 Å, where At had 6 K at 3.48 Å. At a charge of +1 the defect has the localised hole. It is shared by two At, which close from 4.90 to 3.58 Å and hold 50% and 46% of its orbital.", "These energies put the crystal 15 meV per atom above its competing phases of other formulas, which is within the functional's error, so it is taken as level with them, which narrows the chemical potentials' range or fixes them.", "The following capture's numbers are only for information, and aren't settled, since the energy of one of its two charges isn't. At a charge of +1 the defect can capture an electron from the conduction-band bottom, which frees 3.47 eV. The atoms then move, by 15.7 amu^½ Å in mass-weighted distance, and give 1.32 eV to phonons, so the emission peaks at 2.15 eV. Of that relaxation, 0.14 eV is the correction for the cell's size, mostly for the ions' polarisation beyond it. The motion and its forces are only those within the cell. By the forces that set off that motion, the phonons' mean energy is 11 meV, and so the Huang–Rhys factor is 118. That makes the band 0.29 eV wide at half its height in the cold, and 0.62 eV at 300 K. The two states' parabolas cross 0.87 eV up, which is the classical barrier to capture without light. Any error in HSE06's gap passes into these energies.", "A hole traps itself beside it by 0.55 eV, and in the perfect crystal by 0.66 eV, so the defect hardly binds it, and the energy and levels at a charge of +1 aren't counted.", "These numbers aren't settled, and are only for information. With the Fermi level at the valence-band top, the formation energy came out at −0.64 eV at a charge of +1. A localised carrier's energy is from an orbital of the distorted cell without it, and moves with its band edge from r²SCAN to HSE06. Counted from the valence-band top, the runs put the level (+1/0) at 0.55 eV.", "Br₂ is taken as no richer than at 1000 K and 1 bar, and all else is at 0 K. When neutral it costs about nothing, so it mixes freely with the host."]}, "run_times": {"this_property": ["Our DFT code, r²SCAN single point, 2 runs (16 atoms): 23 s (16 k-points) and 52 s (4×4×4 k-mesh) on 4 vCPUs (Intel Xeon).", "Our DFT code, r²SCAN single point with band energies (16 atoms, 16 k-points, bands at 26 k-points): 18 s on 16 vCPUs (Intel Xeon).", "Our DFT code, r²SCAN single point with band energies, 2 runs (16 atoms): 22 s (16 k-points, bands at 3 k-points) and 43 s (3×3×3 k-mesh, bands at 4 k-points) on 4 vCPUs (Intel Xeon).", "Our DFT code, HSE06 single point (16 atoms, 2×2×2 k-mesh): 39 s on 16 vCPUs (AMD EPYC).", "Our DFT code, r²SCAN DFPT Γ-point phonons, permittivity and Born charges with their ground state (16 atoms, 16 k-points, 144-point k-mesh for the field's response in a reduced basis): 12 min on 16 vCPUs (Intel Xeon).", "pydefect, finite-size charge corrections, 16 runs: 2 to 4 s each on 4 vCPUs, summing to 38 s.", "Its runs, timed or not, include those on the perfect crystal, and any on an element, but not those behind its hull of competing phases."]}}